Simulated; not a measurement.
{"formula": "Y2InAl", "space_group": "P4/mmm", "property": "orbital make-up of the electronic states", "method": {"name": "r²SCAN, with Löwdin's projections of the states", "program": "our DFT code", "known_error": "In our tests on 61 crystals, our DFT code and VASP agreed within 0.05 eV on a centre and 1 point on a share nine times in ten, but another choice of orbitals often changes a share by 10 to 60% of itself, and typically moves a centre by 0.1 eV, or by 0.3 for an early metal's d and 0.7 for a metal's p."}, "notes": ["Our DFT code projects the states on free atoms' orbitals, made orthogonal by Löwdin's method, and our own script averages over energy, so counts and shares are approximate.", "A shell's centre is the mean energy of the middle 80% of its filled states, over all its element's atoms, and its marks are the means around their 10% and 90% points. Its count includes its share of the bonds, so a formally empty shell has one too.", "Energies are from the Fermi level, and states are counted down to −17 eV. A shell may have gaps between its marks, so its centre is a mean and needn't be a level. Weight in a distant band can pull a mark far out, and the centre too.", "Densities of states are of both spins, and are converged to about 5%, except beside narrow peaks and in dips. Those at the Fermi level are averaged over about 0.1 eV, so beside a steep edge they take in its tail.", "The rest of the states lies in shells that aren't named, such as most elements' outer s, or in no orbital, as between the atoms. Most metals' empty p shells aren't projected on, so their neighbours' counts and shares take in part of that weight.", "The d shell of Y is wide enough to take in part of the neighbours' states, so its weight in the filled states and at the Fermi level can be too high.", "These states are calculated without spin–orbit coupling, which would split In 5p."], "values": {"filled_shells": {"Y 4d": {"electrons_per_atom": 2.2, "centre_eV": -2.11, "lower_mark_eV": -5.5, "upper_mark_eV": -0.4}, "In 5s": {"electrons_per_atom": 1.1, "centre_eV": -5.99, "lower_mark_eV": -7.5, "upper_mark_eV": -3.3}, "In 5p": {"electrons_per_atom": 2.2, "centre_eV": -2.33, "lower_mark_eV": -5.5, "upper_mark_eV": -0.8}, "Al 3p": {"electrons_per_atom": 2.2, "centre_eV": -2.25, "lower_mark_eV": -4.9, "upper_mark_eV": -0.8}}, "states_at_the_fermi_level_per_eV_per_atom": 0.41, "mean_states_per_eV_per_atom_in_ranges_from_the_fermi_level": {"−1.5 to 0 eV": 0.54, "−0.3 to 0 eV": 0.44, "0 to 0.3 eV": 0.4, "0 to 1.5 eV": 0.99}, "shares_at_the_fermi_level_percent": {"Y 4d": 68, "In 5p": 10, "Al 3p": 8, "In 5s": 3, "the rest": 10}, "states_at_the_fermi_level_per_eV_per_atom_of_its_element": {"Y 4d": 0.57, "In 5s": 0.046, "In 5p": 0.17, "Al 3p": 0.14}}, "structure": {"cell": {"a": 3.658, "c": 7.46}, "sites": [["Y", "2g", 0, 0, 0.2597], ["In", "1c", 0.5, 0.5, 0], ["Al", "1d", 0.5, 0.5, 0.5]], "relaxed_in": "r²SCAN", "starting_structure": "a calculated one from the Alexandria database"}, "ground_state": {"method": "r²SCAN", "program": "our DFT code", "energy_above_hull_meV_per_atom": 75, "magnetic_order": "none"}, "notes_on_the_results": {"notes": ["Within 1.5 eV of the Fermi level the density of states, per eV and atom and averaged over about 0.1 eV, is highest (1.54) at +0.75 eV. Within 1.5 eV of the Fermi level it is lowest (0.31) at +0.10 eV."]}, "run_times": {"this_property": ["Our DFT code, r²SCAN single point with density of states (4 atoms, 500 k-points, 2,916-point k-mesh for the density of states): 15 s on 4 vCPUs (AMD EPYC)."]}}